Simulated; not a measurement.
{"formula": "ZnPt2O6", "space_group": "P-31m", "property": "magnetic moments under pressure", "method": {"name": "r²SCAN, from cells of slightly less and more volume with the shape and atoms relaxed, at 0 K", "program": "dft", "known_error": "In our tests of r²SCAN on three strongly magnetic metals, the net moment's fall with pressure was within 12% of the measured one in two of them, but three times too small in YFe₂, and in 29 crystals whose d ln m/d ln V was 1 or more, another meta-GGA found no magnetic order in half, and typically differed by a factor of two in the rest."}, "notes": ["The values leave out spin–orbit coupling.", "The remaining notes are on the crystal's structure and ground state.", "Without a U, r²SCAN can turn an insulating oxide or halide with moments into a metal.", "r²SCAN can give a metal moments that are too large, or that the real one lacks, and can choose the wrong order."], "caution": "The crystal's structure or ground state is in some doubt; see the notes after the results.", "structure": {"cell": {"a": 5.154, "c": 4.284}, "sites": [["Zn", "1a", 0, 0, 0], ["Pt", "2d", "1/3", "2/3", 0.5], ["O", "6k", 0.3496, 0, 0.255]], "relaxed_in": "r²SCAN", "starting_structure": "a calculated one from the Alexandria database"}, "values": {"log_moment_slope_with_log_volume": 0.04, "hydrostatic_bulk_modulus_GPa": 144}, "ground_state": {"method": "r²SCAN", "program": "dft", "energy_above_hull_meV_per_atom": 124, "magnetic_order": "ferromagnetic"}, "notes_on_the_results": {"notes": ["With 2% less and more volume (steps of 0.02 in ln V), and the shape and atoms relaxed, in the same magnetic order, the pressure changes by +3.04 and −2.73 GPa, which is a bulk modulus of 144 GPa. Each 1% of volume changes a by 0.14% and c by 0.72%.", "The integral of the spin density's size, which is 0.23 μB per atom, changes by −0.07% when squeezed and by +0.07% when stretched, so d ln m/d ln V is 0.04. The net moment doesn't change.", "The remaining notes are on the crystal's structure and ground state.", "The Pt ions lie on a symmetry axis and, by a rough count from the net moment, may have their d level partly filled, and no run started from a Jahn–Teller distortion that alternates from ion to ion. So r²SCAN could have missed a gap that needs such a distortion, or an order of the orbitals or charges.", "Spin–orbit coupling takes the ground state's density of states at the Fermi level from 0.32 to 0.45 per eV per atom."]}, "run_times": {"this_property": ["r²SCAN relaxation in a fixed cell, 5 runs (9 atoms, 1,200 k-points, spin-polarised): from 13 s (1 step) to 25 s (4 steps) on 16 vCPUs, summing to 93 s."]}}